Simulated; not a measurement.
{"formula": "Li2WO4", "space_group": "R-3", "property": "orbital make-up of the electronic states", "method": {"name": "r²SCAN, with Löwdin's projections of the states", "program": "our DFT code", "known_error": "In our tests on 61 crystals, our DFT code and VASP agreed within 0.05 eV on a centre and 1 point on a share nine times in ten, but another choice of orbitals often changes a share by 10 to 60% of itself, and typically moves a centre by 0.1 eV, or by 0.3 for an early metal's d and 0.7 for a metal's p."}, "notes": ["Our DFT code projects the states on free atoms' orbitals, made orthogonal by Löwdin's method, and our own script averages over energy, so counts and shares are approximate.", "A shell's centre is the mean energy of the middle 80% of its filled states, over all its element's atoms, and its marks are the means around their 10% and 90% points. Its count includes its share of the bonds, so a formally empty shell has one too.", "What a shell has below the lowest energy that is counted, as in the 2s bands of N, O and F, is left out, so its count can be short.", "Energies are from the valence-band top, and states are counted down to −12 eV. A shell may have gaps between its marks, so its centre is a mean and needn't be a level. Weight in a distant band can pull a mark far out, and the centre too.", "The shares of the highest filled and the lowest empty state are means over any states that are degenerate with them. Those within 0.3 eV can differ, since a flatter band nearby can outweigh that state.", "The rest of the states lies in shells that aren't named, such as most elements' outer s, or in no orbital, as between the atoms. Most metals' empty p shells aren't projected on, so their neighbours' counts and shares take in part of that weight.", "These states are calculated without spin–orbit coupling, which would split W 5d.", "The remaining notes are on the crystal's structure and ground state.", "In a wide-gap oxide of Ti, V, Nb, Ta, Mo or W, the gap in r²SCAN is typically 0 to 15% below the measured edge of absorption, by our tests."], "values": {"filled_shells": {"W 5d": {"electrons_per_atom": 3.2, "centre_eV": -3.22, "lower_mark_eV": -3.7, "upper_mark_eV": -2.6}, "O 2p": {"electrons_per_atom": 4.9, "centre_eV": -1.65, "lower_mark_eV": -3.5, "upper_mark_eV": -0.3}}, "shares_within_0.3_eV_of_the_valence_band_top_percent": {"O 2p": 98, "the rest": 2}, "shares_within_0.3_eV_of_the_conduction_band_bottom_percent": {"W 5d": 59, "O 2p": 34, "the rest": 7}, "shares_of_the_highest_filled_state_percent": {"O 2p": 98, "the rest": 2}, "shares_of_the_lowest_empty_state_percent": {"W 5d": 55, "O 2p": 31, "the rest": 14}}, "structure": {"cell": {"a": 14.336, "c": 9.553}, "sites": [["Li", "18f", 0.0191, 0.2112, 0.4135], ["Li", "18f", 0.0241, 0.2148, 0.085], ["W", "18f", 0.0202, 0.2157, 0.7493], ["O", "18f", 0.0008, 0.3287, 0.7477], ["O", "18f", 0.0913, 0.2166, 0.9034], ["O", "18f", 0.0884, 0.2143, 0.5942], ["O", "18f", 0.098, 0.2073, 0.2495]], "relaxed_in": "r²SCAN", "starting_structure": "a measured one from the Crystallography Open Database"}, "ground_state": {"method": "r²SCAN", "program": "our DFT code", "energy_above_hull_meV_per_atom": 0, "magnetic_order": "none"}, "run_times": {"this_property": ["Our DFT code, r²SCAN single point with density of states (42 atoms, 4×4×4 k-mesh, 8×8×8 k-mesh for the density of states): 70 s on 16 vCPUs (AMD EPYC)."]}}